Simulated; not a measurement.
{"material": "amorphous Zr₅₈Pb₃₇Ba₅ oxide", "nominal_atomic_percent": {"Ba": 1.94, "O": 61.24, "Pb": 14.34, "Zr": 22.48}, "how_its_cells_were_made": "The learned potential PET-MAD-S 1.6 cooled 6 melts of about 98 atoms (starting temperature 3900 to 4400 K) at 85 to 97 K/ps, with its pressure corrected to DFT's, to 45% of their starting temperature, and then to 300 K in a few ps. VASP, in r²SCAN+rVV10 without spin, then relaxed each glass's atoms and volume at 0 K. Springs kept the hot anions from pairing. So fast a quench leaves more disorder than a real glass has, and the composition may really crystallise or unmix.", "cell": "Number 2 of 6. One cell's values scatter about the glass's.", "atoms_in_the_cell": {"Ba": 2, "O": 60, "Pb": 14, "Zr": 22}, "structure": {"method": "A learned potential's quench, last relaxed in r²SCAN+rVV10 by our DFT code.", "cubic_cell_side_angstrom": 11.46, "positions_angstrom": {"Ba": [[7.19, 6.69, 6.01], [8.13, 4.0, 2.81]], "O": [[2.9, 8.69, 4.9], [10.71, 8.18, 9.41], [4.51, 1.29, 2.03], [10.02, 7.24, 6.57], [7.89, 4.78, 11.2], [5.41, 3.67, 1.18], [10.15, 1.44, 10.82], [1.1, 6.71, 0.08], [11.4, 1.27, 1.8], [10.54, 3.14, 8.75], [3.01, 10.73, 2.83], [10.08, 3.91, 1.15], [6.56, 2.17, 7.19], [10.34, 11.14, 4.86], [2.99, 4.7, 0.13], [5.63, 9.1, 5.85], [8.4, 8.89, 4.94], [4.55, 3.91, 7.02], [7.99, 2.69, 9.53], [0.69, 9.4, 6.76], [6.07, 10.68, 0.77], [3.39, 6.23, 6.66], [8.26, 7.54, 9.0], [0.51, 1.67, 6.92], [3.14, 9.0, 7.88], [1.04, 0.12, 9.27], [1.42, 4.06, 5.61], [7.67, 4.09, 5.77], [0.12, 10.54, 0.24], [2.36, 2.84, 2.38], [5.62, 6.87, 8.35], [7.07, 7.29, 2.98], [4.37, 0.13, 4.93], [9.32, 1.78, 6.44], [4.74, 8.58, 2.42], [2.34, 3.83, 8.75], [10.61, 5.33, 10.36], [9.13, 10.0, 7.38], [2.87, 6.4, 9.56], [9.37, 6.01, 3.95], [6.79, 1.95, 3.88], [3.16, 5.81, 3.56], [10.67, 3.18, 3.91], [5.47, 4.94, 4.63], [7.53, 1.92, 0.95], [8.62, 9.01, 1.63], [4.82, 2.23, 10.43], [10.37, 4.44, 6.54], [5.61, 4.71, 9.73], [0.59, 5.69, 8.29], [2.66, 1.03, 0.17], [6.48, 10.48, 3.34], [8.42, 5.18, 8.41], [0.39, 5.3, 2.77], [6.4, 7.54, 11.35], [10.85, 8.53, 3.94], [3.95, 2.81, 4.76], [1.0, 6.68, 5.21], [1.32, 0.92, 4.4], [0.83, 3.18, 11.32]], "Pb": [[1.65, 7.36, 3.12], [4.48, 1.93, 8.23], [3.44, 6.9, 0.17], [9.48, 0.11, 1.04], [5.28, 9.12, 8.09], [10.51, 6.3, 0.94], [3.74, 10.51, 0.7], [7.35, 10.87, 5.55], [2.06, 11.2, 7.2], [5.2, 5.84, 2.57], [1.08, 9.03, 10.19], [10.25, 0.71, 8.39], [0.59, 10.62, 2.96], [8.89, 9.48, 9.56]], "Zr": [[4.16, 5.39, 8.41], [10.11, 6.42, 8.37], [9.65, 3.47, 10.6], [6.38, 0.78, 2.21], [7.02, 6.23, 9.92], [0.68, 3.7, 7.47], [0.75, 0.97, 11.09], [1.33, 5.02, 10.25], [8.45, 3.3, 7.46], [5.98, 3.02, 5.43], [3.18, 1.25, 3.71], [10.92, 1.55, 5.17], [11.03, 5.28, 4.81], [10.28, 9.2, 5.91], [9.0, 7.96, 3.31], [2.13, 7.88, 6.49], [0.36, 3.28, 2.1], [3.34, 4.74, 5.2], [6.52, 3.16, 10.98], [3.59, 2.85, 0.69], [4.54, 9.71, 4.18], [6.58, 8.8, 1.51]]}}, "density": {"method": "The volume that VASP's r²SCAN+rVV10 gave after the learned potential's quench.", "known_error": "It was 4% from the measured density (root mean square) in 45 oxide glasses and dense films.", "g_per_cm3": 6.78}, "thermal_conductivity": {"method": "Calculated by the harmonic theory of Allen and Feldman, in r²SCAN+rVV10 without spin, by our plane-wave PAW DFT code. That relaxed the cell's atoms again at its volume, to 0.003 eV/Å, and found its force constants by perturbation theory, at 500 eV and Γ. They were interpolated to 4×4×4 wavevectors, with the long-ranged forces of the Born charges. A mode's diffusivity sums its couplings to the others by the heat flux, and we gave that sum's delta function a Gaussian's standard deviation of 0.94 meV, which is four spacings of the lower half of the modes. The modes have Bose–Einstein statistics, and the structure is frozen at every temperature. Anharmonicity, the long free paths of sound waves, any electrons' heat and a film's interfaces are left out.", "known_error": "It usually reads low, and it failed its check on films. For about 55 bulk oxide glasses at room temperature, it gave a median 0.8 of the measured value, and 0.65 to 1.1 for eight in ten. About a quarter of those were measured as diffusivities, which we multiplied by our own heat capacities. For 19 oxide and nitride films the median was 0.8 too, but that range was 0.5 to 1.6, and it predicted the changes between one laboratory's films no better than assuming none. In–Zn and In–Ga–Zn oxides read 0.45 to 0.75, and no oxide of Hf or Zr could be checked. Other temperatures are nearly unchecked, and the cold values can be much lower still, as Si₃N₄'s was at 100 K.", "cautions": ["Some of these results are doubtful; see the notes after them."], "at_300_k_w_per_m_k": 0.663, "along_x_y_and_z_at_300_k_w_per_m_k": [0.713, 0.621, 0.656], "by_temperature_w_per_m_k": {"100 K": 0.353, "150 K": 0.478, "200 K": 0.564, "250 K": 0.623, "300 K": 0.663, "400 K": 0.711, "500 K": 0.736, "600 K": 0.751}, "notes_on_the_results": {"cautions": ["In this cell, some interpolated modes away from Γ are imaginary, and are left out."]}}, "dielectric_response": {"method": "Perturbation theory in r²SCAN+rVV10 by our DFT code, on a shifted 2×2×2 mesh, with the ions' part from the harmonic modes at Γ. One soft mode can dominate that part in a cell.", "known_error": "These weren't themselves checked against measurements. In 356 oxide cells both constants were a median 2% above those of a method in VASP, whose static constant erred by about 25% against measured oxides. That one was 1.6 to 1.8 times too high for five of nine films with much La or Zr, and only 0.4 to 0.6 of the four highest measured constants, those of Nb₂O₅, SrTa₂O₆, LaLuO₃ and a bismuth borate.", "electronic_dielectric_constant": 4.97, "static_dielectric_constant": 32.7, "mean_born_charges_e": {"Ba": 2.88, "O": -2.72, "Pb": 3.03, "Zr": 5.22}}, "run_times": ["r²SCAN+rVV10 relaxation, perturbation theory with a field and Allen–Feldman sums in our DFT code (98 atoms): 658 s on 16 vCPUs (AMD EPYC)."]}